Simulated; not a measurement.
{"formula": "Ba2ZnBiSb", "space_group": "Cmc2_1", "property": "Mössbauer parameters", "of": {"nucleus": "121Sb"}, "method": {"name": "r²SCAN+rVV10", "program": "dft", "known_error": "In our tests its isomer shifts missed 16 measured ones by 0.5 mm/s on average, and its quadrupole couplings missed 83 measured ones of various elements, three of them Sb's, by 10% in the median."}, "notes": ["The parameters are for atoms at rest. Velocities are for the γ ray of 37.13 keV. The coupling is eQVzz, for the ground level's tabulated quadrupole moment Q of −543 mb (Stone, IAEA, INDC(NDS)-0833, 2021).", "The isomer shift is against InSb, from the density at the nucleus by a straight line that is fitted to the measured shifts of 16 sites. In our tests that line put InSb itself at +0.47 mm/s, and not at zero. How well it ranks similar crystals hasn't been tested.", "Spin–orbit coupling is left out, which can move the gradients at and beside Bi and Sb. In our tests it moved some heavy elements' by next to nothing, and Bi's in Bi₂Se₃ by over half.", "Where the asymmetry is near 1, the signs and Vzz's axis say little.", "The remaining notes are on the crystal's structure and ground state.", "The ground state's two gaps alone don't show whether spin–orbit coupling has inverted the bands.", "Without spin–orbit coupling, the gap in r²SCAN+rVV10 of a compound of Pb, Bi or Po can be far wider than the real one, as it is in PbTe and Bi₂Te₃.", "With spin–orbit coupling a gap in r²SCAN+rVV10 is usually too narrow, unless the bands are inverted, so it needn't be nearer the real one than the gap without."], "values": {"sites": {"Sb": {"isomer_shift_mm_per_s": 0.76, "quadrupole_coupling_mm_per_s": 9.37, "Vzz_1e21_V_per_m2": 21.4, "asymmetry": 0.97}}}, "structure": {"cell": {"a": 4.851, "b": 18.226, "c": 8.313}, "sites": [["Ba", "4a", 0, 0.0302, 0], ["Ba", "4a", 0, 0.2066, 0.307], ["Zn", "4a", 0, 0.4148, 0.1421], ["Bi", "4a", 0, 0.1629, 0.7134], ["Sb", "4a", 0, 0.4379, 0.7938]], "relaxed_in": "r²SCAN+rVV10", "starting_structure": "a calculated one from the Open Quantum Materials Database"}, "ground_state": {"method": "r²SCAN+rVV10", "program": "dft", "energy_above_hull_meV_per_atom": 60, "magnetic_order": "none"}, "notes_on_the_results": {"notes": ["At Sb the asymmetry is so near 1 that the quadrupole coupling and Vzz have no sign.", "By Löwdin's projections, Sb's valence shell holds 1.57 s and 4.04 p electrons, of which the p orbital along the axis of Vzz holds 1.39 electrons, and the two across it 1.32 each on average. These counts move charge from anions to cations, so they compare only between sites with like neighbours, and to about 0.03 electron. In our tests an imbalance of under 0.2 electron followed the gradient poorly. In a few test crystals an s electron was worth about −19 mm/s of shift, and a p electron +1."]}, "run_times": {"this_property": ["r²SCAN+rVV10 single point with electric field gradients (10 atoms, 144 k-points): 46 s on 4 vCPUs (AMD EPYC).", "r²SCAN+rVV10 single point (10 atoms, 144 k-points): 49 s on 4 vCPUs (AMD EPYC).", "Together these used 6.3 vCPU-minutes."]}}